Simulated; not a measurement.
{"formula": "Sb2Te3", "space_group": "R-3m", "property": "surface energy and band edges", "of": {"face": "(0 0 0 1)", "termination": "Te, with Sb at 1.70 Å beneath it as cut"}, "method": {"name": "r²SCAN+rVV10 on a slab, with HSE06 for the band edges that are marked so", "program": "dft", "known_error": "In our tests on ten faces, ionisation energies were on average 0.4 eV off in HSE06 and 0.8 in r²SCAN, and up to 1.1 and 1.7 too low (MgO), and seven faces' affinities 0.3 and 0.4 eV off on average, and up to 0.9 and 1.2; the surface energy is untested."}, "notes": ["Layers, chains or molecules can stay where the learned potential left them, with forces under the limit, so the outer atoms' moves are unsure.", "The cut breaks no bond between nearest neighbours.", "The slab is bare and stoichiometric. A learned potential (PET-OMat) chose its cut and starting positions, from which r²SCAN+rVV10 relaxed it, with its middle held. A reconstruction may have been missed.", "The remaining notes are on the crystal's structure and ground state.", "The ground state's two gaps alone don't show whether spin–orbit coupling has inverted the bands.", "Without spin–orbit coupling, a narrow gap in r²SCAN+rVV10 of a compound of Sb, Te, Hg or Tl can be too wide as well as too narrow.", "With spin–orbit coupling a gap in r²SCAN+rVV10 is usually too narrow, unless the bands are inverted, so it needn't be nearer the real one than the gap without."], "caution": "Some of these results are doubtful; see the notes after them.", "values": {"surface_energy_J_per_m2": 0.16, "cleavage_energy_meV_per_A2": 20.3, "ionisation_energy_eV": 4.64, "electron_affinity_eV": 4.34, "ionisation_energy_hse06_eV": 4.72, "electron_affinity_hse06_eV": 4.28, "gap_at_face_eV": 0.29, "tensile_surface_stress_averaged_over_directions_N_per_m": 0.3, "outer_atoms_move_out_from_slab_middle_A": {"Te": 0.0}}, "structure": {"cell": {"a": 4.284, "c": 31}, "sites": [["Sb", "6c", 0, 0, 0.3971], ["Te", "3a", 0, 0, 0], ["Te", "6c", 0, 0, 0.2148]], "relaxed_in": "r²SCAN+rVV10", "starting_structure": "a measured one from the Crystallography Open Database", "slab": {"atoms": 15, "thickness_A": 31.0, "surface_cell": {"a": 4.28, "b": 4.28, "gamma": 120.0}}}, "ground_state": {"method": "r²SCAN+rVV10", "program": "dft", "energy_above_hull_meV_per_atom": 0, "magnetic_order": "none"}, "notes_on_the_results": {"notes": ["The values leave out spin–orbit coupling, which takes the crystal's gap from 0.29 to 0.09 eV, and can move both band edges. If it inverts the bands, the real face may have states that cross the gap.", "The remaining notes are on the crystal's structure and ground state.", "Learned potentials relaxed some other structures of this formula and put them higher, and DFT didn't calculate them, so one may still be lower."]}, "run_times": {"this_property": ["The learned potential PET-OMat, first guess at the structure, which DFT may not use (5 atoms): 10 s on 4 vCPUs (AMD EPYC).", "The learned potential PET-OMat, screening and relaxations of candidate slabs, 3 runs (at most 128 atoms): from 32 s (1 face) to 2.6 min (14 faces) on 16 vCPUs, summing to 3.9 min.", "r²SCAN+rVV10 relaxation in a fixed cell, 6 runs (cell with vacuum): from 29 s (15 atoms, 36 k-points, 2 steps) to 21 min (45 atoms, 12 k-points, 5 steps) on 16 vCPUs (AMD EPYC), summing to 48 min.", "r²SCAN+rVV10 single point, 6 runs: from 8 s (5 atoms, 196 k-points) to 29 s (15 atoms, 49 k-points, cell with vacuum) on 4 vCPUs (AMD EPYC), summing to 1.7 min.", "r²SCAN+rVV10 single point, 6 runs (cell with vacuum): from 40 s (30 atoms, 4 k-points) to 4.6 min (45 atoms, 14 k-points) on 16 vCPUs, summing to 14 min.", "r²SCAN+rVV10 single point with band energies, 3 runs (cell with vacuum): from 26 s (15 atoms, 49 k-points, bands at 16 k-points) to 11 min (45 atoms, 14 k-points, bands at 26 k-points) on 16 vCPUs (AMD EPYC), summing to 17 min.", "r²SCAN+rVV10 single point with band energies, 2 runs (5 atoms, bands at 1 k-point): 6 s (100 k-points) and 6 s (121 k-points) on 4 vCPUs (AMD EPYC).", "HSE06 single point with band energies, 2 runs (5 atoms, 100 k-points): 2.2 min (bands at 3 k-points) and 2.8 min (bands at 7 k-points) on 16 vCPUs (Intel Xeon).", "HSE06 single point, 3 runs (cell with vacuum): from 22 s (10 atoms, 16 k-points) to 3.0 h (30 atoms, 8 k-points) on 16 vCPUs (AMD EPYC), summing to 3.4 h.", "Together these used 78 vCPU-hours.", "These runs were for 3 cuts of its faces together."]}}